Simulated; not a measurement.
{"material": "Co(0001) on ZnO(11−20) (wurtzite structure)", "family": "metal films on oxides and halides", "design": {"metal": "Co(0001)", "substrate": "ZnO(11-20)"}, "interface": "Co(0001) on ZnO(11−20) (wurtzite structure)", "metal_structure": "hcp", "model": "A clean film on a clean face, at 0 K. It is strained to a common cell with at least six of its atoms to a layer, and never to a smaller one or a multiple of that, even where the two lattices match, so it usually meets the face at many different sites. The work of adhesion is the work to part them, or twice the metal's surface energy if that is less. The contact angle follows from it by the Young–Dupré equation.", "method": "r²SCAN+rVV10 with PAW at 450 eV, in the DFT code. The learned potential PET-MAD searched for the face's reconstruction and the film's placing, and DFT relaxed the lowest that it found, with the ceramic's lower half held and the film's outer layers rigid. There is no dipole correction. Each material's crystal and surface energy, and an insulator's band edges, were calculated once beforehand, and aren't among this design's timed runs.", "check_against_measurements": {"summary": "The work of adhesion was compared with published wetting, mostly read at second hand (Harding 1970, Ogino 1973, Li 1992, Gladkikh 2015, and others). Nearly all is of liquid drops, whose works were divided by 0.78, the median ratio of the liquids' measured tensions to the calculated surface energies. On 46 pairs, changes were 0.73 J/m² off, against 0.84 for predicting none, but changes of substrate alone were no better than predicting none, and Fe, Co and Ni on silica came out about 1 J/m² too low. So the least change is supported only for a change of metal. A single contact angle, fitted to all pairs, does better, at 0.60. Pairs that reacted in the laboratory were left out, though some are allowed here, such as Ti on MgO. The angle was not scored, and the height and the barrier are unchecked. Three pairs that were found later, on Y₂O₃ and BaTiO₃, were missed by 0.4 to 0.6 J/m², and leave those figures nearly as they are. Only 16 of the listed crystals were compared, so the rest are unchecked, as are films of Sb, Bi and compounds.", "properties": {"work of adhesion": {"bar": "missed, with an error in a change of 0.73 J/m² where at most 0.45 was allowed, and 73% of signs right where 80% were needed", "least_change_taken_as_resolved": "0.8 J/m²"}}, "failed": {"a work of adhesion's change between two substrates": "an error in a change of 0.68 J/m², against a bar of 0.45 and 0.60 for predicting no change"}}, "warnings": ["A barrier below about 1 eV may be no barrier at all, since r²SCAN's Fermi level stops near its own conduction edge, which lies up to 0.8 eV below HSE06's.", "The pair was screened for reactions by a potential with no spin, which can miss this metal's."], "work_of_adhesion_J_per_m2": 1.66, "work_to_part_J_per_m2": 1.66, "work_to_part_before_sides_relax_J_per_m2": 2.52, "work_to_part_by_PET_MAD_J_per_m2": 1.73, "contact_angle_degrees": 110, "metal_surface_energy_J_per_m2": 2.55, "ceramic_surface_energy_mean_of_both_faces_J_per_m2": 1.36, "first_layer_above_highest_ceramic_atom_angstrom": 1.69, "first_layer_to_nearest_ceramic_atom": {"Co–Zn": {"least_angstrom": 2.34, "mean_angstrom": 2.6}, "Co–O": {"least_angstrom": 2.0, "mean_angstrom": 2.5}}, "area_angstrom2": 87.1, "film_principal_strains": [0.054, -0.0185], "angle_as_laid_between_film_shortest_in_plane_bond_and_face_shortest_repeat_degrees": 0.0, "k_mesh": [5, 2, 1], "electron_barrier_with_HSE06_edges_eV": 0.07, "ceramic_HSE06_gap_on_its_mesh_eV": 2.56, "barrier_range_over_the_middle_atoms_eV": 0.21, "barrier_definition": "The bulk's HSE06 conduction edge, lined up on the electrostatic potential at the slab's middle atoms, less the slab's r²SCAN+rVV10 Fermi level. The range is the span of those atoms' line-ups. That span is between single sites of a thin, relaxed slab, and isn't the mean's error. In 101 test designs the innermost atoms alone moved the mean by at most about 0.25 eV.", "bulk_HSE06_and_r2SCAN_edges_seconds_on_16_CPUs": 14, "structure_relaxed_by_PET_MAD": {"cell_angstrom": [[0.0, 5.195, 0.0], [-16.758, 0.0, 0.0], [0.0, 0.0, 26.864]], "elements": ["Zn", "Zn", "Zn", "Zn", "Zn", "Zn", "O", "O", "O", "O", "O", "O", "Zn", "Zn", "Zn", "Zn", "Zn", "Zn", "O", "O", "O", "O", "O", "O", "Zn", "Zn", "Zn", "Zn", "Zn", "Zn", "O", "O", "O", "O", "O", "O", "Zn", "Zn", "Zn", "O", "O", "O", "Zn", "Zn", "Zn", "O", "O", "O", "Zn", "Zn", "Zn", "O", "O", "O", "Zn", "Zn", "Zn", "O", "O", "O", "Zn", "Zn", "Zn", "Zn", "Zn", "Zn", "O", "O", "O", "O", "O", "O", "Co", "Co", "Co", "Co", "Co", "Co", "Co", "Co", "Co", "Co", "Co", "Co", "Co", "Co", "Co", "Co", "Co", "Co", "Co", "Co", "Co", "Co", "Co", "Co", "Co", "Co", "Co", "Co", "Co", "Co", "Co", "Co", "Co", "Co", "Co", "Co", "Co", "Co", "Co", "Co", "Co", "Co", "Co", "Co", "Co", "Co", "Co", "Co", "Co", "Co", "Co", "Co", "Co", "Co", "Co", "Co", "Co", "Co", "Co", "Co", "Co", "Co", "Co", "Co"], "positions_angstrom": [[-3.511, 5.082, 5.737], [-9.097, 5.082, 5.737], [-14.683, 5.082, 5.737], [-2.074, 2.484, 5.732], [-7.66, 2.484, 5.732], [-13.246, 2.484, 5.732], [-3.763, 3.254, 5.5], [-9.349, 3.254, 5.5], [-14.935, 3.254, 5.5], [-1.825, 0.658, 5.5], [-7.411, 0.658, 5.5], [-12.997, 0.658, 5.5], [-0.907, 0.022, 7.08], [-6.493, 0.022, 7.08], [-12.079, 0.022, 7.08], [-4.68, 2.621, 7.082], [-10.267, 2.621, 7.082], [-15.853, 2.621, 7.082], [-0.948, 3.245, 7.118], [-6.534, 3.245, 7.118], [-12.12, 3.245, 7.118], [-4.639, 0.648, 7.119], [-10.225, 0.648, 7.119], [-15.811, 0.648, 7.119], [-3.724, 5.194, 8.748], [-9.31, 5.194, 8.748], [-14.896, 5.194, 8.748], [-1.862, 2.596, 8.748], [-7.448, 2.596, 8.748], [-13.034, 2.596, 8.748], [-3.724, 3.222, 8.748], [-9.31, 3.222, 8.748], [-14.896, 3.222, 8.748], [-1.862, 0.624, 8.748], [-7.448, 0.624, 8.748], [-13.034, 0.624, 8.748], [-0.902, 5.154, 10.312], [-6.531, 5.172, 10.336], [-12.133, 5.22, 10.36], [-0.894, 3.188, 10.336], [-6.553, 3.194, 10.464], [-12.098, 3.242, 10.394], [-4.691, 2.551, 10.316], [-10.235, 2.604, 10.347], [-15.794, 2.576, 10.34], [-4.672, 0.581, 10.364], [-10.264, 0.632, 10.357], [-15.803, 0.604, 10.437], [-3.783, -0.112, 11.966], [-9.344, 0.002, 11.95], [-14.928, 0.056, 12.112], [-3.672, 3.122, 11.904], [-9.329, 3.224, 12.016], [-14.882, 3.263, 11.946], [-1.799, 2.468, 11.888], [-7.455, 2.626, 12.112], [-13.024, 2.68, 12.009], [-1.905, 0.509, 11.926], [-7.494, 0.648, 11.921], [-13.061, 0.701, 11.986], [-1.209, 5.041, 13.586], [-6.749, 5.41, 13.605], [-12.176, 5.443, 13.633], [-4.066, 2.436, 13.623], [-10.283, 2.669, 13.606], [-15.667, 2.758, 13.602], [-0.861, 3.068, 13.474], [-6.691, 2.929, 14.143], [-12.297, 3.365, 13.761], [-4.81, 0.548, 13.492], [-10.208, 0.652, 13.559], [-15.866, 0.347, 13.886], [-19.815, 6.808, 15.646], [-19.834, 4.15, 15.554], [-17.822, 5.522, 15.827], [-15.658, 6.626, 15.526], [-17.778, 2.887, 15.41], [-15.66, 4.335, 15.495], [-13.56, 5.492, 15.645], [-11.503, 6.743, 15.702], [-13.527, 2.854, 15.377], [-11.488, 4.021, 15.562], [-9.449, 5.521, 15.384], [-7.33, 6.871, 15.503], [-9.382, 2.872, 15.748], [-7.348, 4.123, 15.513], [-21.814, 5.526, 15.44], [-22.042, 2.947, 15.557], [-20.508, 5.464, 17.439], [-20.571, 2.906, 17.434], [-18.44, 4.102, 17.464], [-16.282, 5.478, 17.525], [-18.423, 6.885, 17.497], [-16.329, 2.895, 17.357], [-14.258, 4.111, 17.404], [-12.155, 5.425, 17.472], [-14.239, 6.846, 17.404], [-12.152, 2.877, 17.48], [-10.058, 4.254, 17.424], [-7.988, 5.488, 17.35], [-10.027, 6.732, 17.486], [-7.898, 2.891, 17.522], [-22.626, 4.265, 17.429], [-22.614, 6.737, 17.423], [-19.858, 6.782, 19.361], [-19.858, 4.184, 19.361], [-17.764, 5.483, 19.361], [-15.669, 6.782, 19.361], [-17.764, 2.885, 19.361], [-15.669, 4.184, 19.361], [-13.574, 5.483, 19.361], [-11.479, 6.782, 19.361], [-13.574, 2.885, 19.361], [-11.479, 4.184, 19.361], [-9.384, 5.483, 19.361], [-7.29, 6.782, 19.361], [-9.384, 2.885, 19.361], [-7.29, 4.184, 19.361], [-21.953, 5.483, 19.361], [-21.953, 2.885, 19.361], [-20.557, 5.483, 21.364], [-20.557, 2.885, 21.364], [-18.462, 4.184, 21.364], [-16.367, 5.483, 21.364], [-18.462, 6.782, 21.364], [-16.367, 2.885, 21.364], [-14.272, 4.184, 21.364], [-12.177, 5.483, 21.364], [-14.272, 6.782, 21.364], [-12.177, 2.885, 21.364], [-10.083, 4.184, 21.364], [-7.988, 5.483, 21.364], [-10.083, 6.782, 21.364], [-7.988, 2.885, 21.364], [-22.652, 4.184, 21.364], [-22.652, 6.782, 21.364]]}, "structure_relaxed_by_DFT": {"cell_angstrom": [[0.0, 5.195, 0.0], [-16.758, 0.0, 0.0], [0.0, 0.0, 26.864]], "elements": ["Zn", "Zn", "Zn", "Zn", "Zn", "Zn", "O", "O", "O", "O", "O", "O", "Zn", "Zn", "Zn", "Zn", "Zn", "Zn", "O", "O", "O", "O", "O", "O", "Zn", "Zn", "Zn", "Zn", "Zn", "Zn", "O", "O", "O", "O", "O", "O", "Zn", "Zn", "Zn", "O", "O", "O", "Zn", "Zn", "Zn", "O", "O", "O", "Zn", "Zn", "Zn", "O", "O", "O", "Zn", "Zn", "Zn", "O", "O", "O", "Zn", "Zn", "Zn", "Zn", "Zn", "Zn", "O", "O", "O", "O", "O", "O", "Co", "Co", "Co", "Co", "Co", "Co", "Co", "Co", "Co", "Co", "Co", "Co", "Co", "Co", "Co", "Co", "Co", "Co", "Co", "Co", "Co", "Co", "Co", "Co", "Co", "Co", "Co", "Co", "Co", "Co", "Co", "Co", "Co", "Co", "Co", "Co", "Co", "Co", "Co", "Co", "Co", "Co", "Co", "Co", "Co", "Co", "Co", "Co", "Co", "Co", "Co", "Co", "Co", "Co", "Co", "Co", "Co", "Co", "Co", "Co", "Co", "Co", "Co", "Co"], "positions_angstrom": [[-3.511, 5.082, 5.737], [-9.097, 5.082, 5.737], [-14.683, 5.082, 5.737], [-2.074, 2.484, 5.732], [-7.66, 2.484, 5.732], [-13.246, 2.484, 5.732], [-3.763, 3.254, 5.5], [-9.349, 3.254, 5.5], [-14.935, 3.254, 5.5], [-1.825, 0.658, 5.5], [-7.411, 0.658, 5.5], [-12.997, 0.658, 5.5], [-0.907, 0.022, 7.08], [-6.493, 0.022, 7.08], [-12.079, 0.022, 7.08], [-4.68, 2.621, 7.082], [-10.267, 2.621, 7.082], [-15.853, 2.621, 7.082], [-0.948, 3.245, 7.118], [-6.534, 3.245, 7.118], [-12.12, 3.245, 7.118], [-4.639, 0.648, 7.119], [-10.225, 0.648, 7.119], [-15.811, 0.648, 7.119], [-3.724, 5.194, 8.748], [-9.31, 5.194, 8.748], [-14.896, 5.194, 8.748], [-1.862, 2.596, 8.748], [-7.448, 2.596, 8.748], [-13.034, 2.596, 8.748], [-3.724, 3.222, 8.748], [-9.31, 3.222, 8.748], [-14.896, 3.222, 8.748], [-1.862, 0.624, 8.748], [-7.448, 0.624, 8.748], [-13.034, 0.624, 8.748], [-0.914, 5.157, 10.325], [-6.533, 5.168, 10.345], [-12.13, 5.201, 10.366], [-0.919, 3.194, 10.334], [-6.56, 3.194, 10.435], [-12.088, 3.227, 10.367], [-4.703, 2.555, 10.311], [-10.22, 2.6, 10.364], [-15.822, 2.572, 10.336], [-4.679, 0.591, 10.339], [-10.267, 0.631, 10.334], [-15.819, 0.603, 10.394], [-3.788, -0.086, 11.959], [-9.328, 0.007, 11.93], [-14.944, 0.021, 12.076], [-3.728, 3.147, 11.914], [-9.29, 3.234, 11.998], [-14.881, 3.242, 11.921], [-1.868, 2.503, 11.903], [-7.415, 2.612, 12.137], [-13.025, 2.633, 11.983], [-1.929, 0.546, 11.907], [-7.478, 0.64, 11.929], [-13.077, 0.658, 11.975], [-1.11, 5.096, 13.52], [-6.696, 5.265, 13.578], [-12.158, 5.336, 13.592], [-4.403, 2.472, 13.566], [-10.282, 2.691, 13.574], [-15.726, 2.636, 13.526], [-0.858, 3.142, 13.41], [-6.509, 3.099, 13.908], [-12.22, 3.299, 13.649], [-4.804, 0.546, 13.477], [-10.255, 0.697, 13.481], [-15.924, 0.546, 13.718], [-19.736, 6.88, 15.674], [-19.757, 4.281, 15.627], [-17.693, 5.627, 15.822], [-15.521, 6.773, 15.649], [-17.676, 2.986, 15.399], [-15.515, 4.295, 15.538], [-13.475, 5.574, 15.685], [-11.388, 6.798, 15.741], [-13.51, 2.948, 15.34], [-11.4, 4.165, 15.681], [-9.337, 5.536, 15.266], [-7.244, 6.916, 15.521], [-9.293, 2.966, 15.771], [-7.268, 4.201, 15.634], [-21.788, 5.607, 15.551], [-21.933, 3.028, 15.7], [-20.339, 5.565, 17.544], [-20.372, 2.978, 17.56], [-18.242, 4.223, 17.558], [-16.114, 5.532, 17.605], [-18.244, 6.924, 17.596], [-16.162, 2.956, 17.474], [-14.034, 4.196, 17.501], [-11.971, 5.519, 17.607], [-14.03, 6.894, 17.538], [-11.934, 2.939, 17.586], [-9.844, 4.308, 17.556], [-7.744, 5.554, 17.506], [-9.824, 6.779, 17.545], [-7.742, 2.943, 17.596], [-22.433, 4.314, 17.561], [-22.436, 6.843, 17.524], [-19.851, 6.852, 19.565], [-19.851, 4.254, 19.565], [-17.756, 5.553, 19.565], [-15.661, 6.852, 19.565], [-17.756, 2.955, 19.565], [-15.661, 4.254, 19.565], [-13.566, 5.553, 19.565], [-11.471, 6.852, 19.565], [-13.566, 2.955, 19.565], [-11.471, 4.254, 19.565], [-9.376, 5.553, 19.565], [-7.282, 6.852, 19.565], [-9.376, 2.955, 19.565], [-7.282, 4.254, 19.565], [-21.945, 5.553, 19.565], [-21.945, 2.955, 19.565], [-20.549, 5.553, 21.568], [-20.549, 2.955, 21.568], [-18.454, 4.254, 21.568], [-16.359, 5.553, 21.568], [-18.454, 6.851, 21.568], [-16.359, 2.955, 21.568], [-14.264, 4.254, 21.568], [-12.17, 5.553, 21.568], [-14.264, 6.851, 21.568], [-12.17, 2.955, 21.568], [-10.075, 4.254, 21.568], [-7.98, 5.553, 21.568], [-10.075, 6.851, 21.568], [-7.98, 2.955, 21.568], [-22.644, 4.254, 21.568], [-22.644, 6.851, 21.568]]}, "notes_on_the_results": {"warnings": ["The ceramic's highest atom, from which the height is taken, is one O that stands 0.31 Å higher than the top of the bare face. It needn't have risen alone."]}, "run_times": ["search of a film's placings with PET-MAD (136 atoms): 84 s on 16 vCPUs (Intel Xeon).", "r²SCAN+rVV10 relaxation of a slab (136 atoms): 1,659 s on 60 vCPUs (AMD EPYC).", "r²SCAN+rVV10 relaxation of a slab, 4 runs (64 to 72 atoms): 71 to 3,353 s each on 16 vCPUs (AMD EPYC).", "r²SCAN+rVV10 levels of a slab (136 atoms): 195 s on 60 vCPUs (AMD EPYC)."]}